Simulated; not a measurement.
{"formula": "GdBi", "space_group": "Fm-3m", "property": "altermagnetism and spin splitting", "method": {"name": "r²SCAN+rVV10", "program": "dft", "known_error": "Its classing of a given order agreed with a second analysis for all 137 antiferromagnets in our tests, so it is as sure as the calculated order and structure."}, "notes": ["In the calculated order, spins are opposed in half of the Gd–Gd pairs at 4.49 Å and in all at 6.35 Å. The real crystal's pattern can be another.", "The values leave out spin–orbit coupling."], "caution": "The crystal's structure or ground state is in some doubt; see the notes after the results.", "values": {"is_altermagnet": false, "largest_spin_moment_within_a_sphere_μB": 7.1}, "structure": {"cell": {"a": 6.345}, "sites": [["Gd", "4a", 0, 0, 0], ["Bi", "4b", 0.5, 0.5, 0.5]], "relaxed_in": "r²SCAN+rVV10", "starting_structure": "a calculated one from the Materials Project"}, "ground_state": {"method": "r²SCAN+rVV10", "program": "dft", "energy_above_hull_meV_per_atom": 0, "magnetic_order": "antiferromagnetic"}, "notes_on_the_results": {"notes": ["It isn't an altermagnet, since a translation takes one spin's atoms to the other's, which makes the two spins' bands the same at every k-point. None of the orders that were searched is one.", "The remaining notes are on the crystal's structure and ground state.", "Spin–orbit coupling takes the ground state's density of states at the Fermi level from 0.12 to 0.17 per eV per atom.", "r²SCAN+rVV10 can choose the wrong magnetic order in a metal."]}}